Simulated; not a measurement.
{"material": "amorphous Y₅₅Hf₄₅ oxynitride with 27% N", "nominal_atomic_percent": {"Hf": 17.86, "N": 16.28, "O": 44.03, "Y": 21.83}, "how_its_cells_were_made": "The learned potential PET-MAD-S 1.6 cooled 6 melts of about 101 atoms (starting temperature 4400 to 4500 K) at 96 to 290 K/ps, with its pressure corrected to DFT's, to 45% of their starting temperature, and then to 300 K in a few ps. VASP, in r²SCAN+rVV10 without spin, then relaxed each glass's atoms and volume at 0 K. Springs kept the hot anions from pairing. So fast a quench leaves more disorder than a real glass has, and the composition may really crystallise or unmix.", "cell": "Number 5 of 6. One cell's values scatter about the glass's.", "atoms_in_the_cell": {"Hf": 18, "N": 16, "O": 45, "Y": 22}, "structure": {"method": "A learned potential's quench, last relaxed in r²SCAN+rVV10 by our DFT code.", "cubic_cell_side_angstrom": 11.28, "positions_angstrom": {"Hf": [[0.92, 10.65, 1.88], [9.52, 8.12, 0.49], [9.3, 7.48, 5.73], [5.49, 7.14, 6.04], [1.24, 1.95, 11.0], [7.01, 4.48, 5.28], [10.25, 4.58, 6.52], [1.1, 6.83, 6.25], [6.99, 10.55, 1.13], [6.14, 5.46, 9.05], [9.87, 2.06, 1.71], [6.95, 4.39, 1.45], [8.95, 10.75, 3.84], [0.85, 4.59, 3.9], [3.68, 7.25, 8.68], [3.89, 2.74, 1.99], [0.41, 5.64, 9.2], [10.32, 5.22, 1.31]], "N": [[5.9, 2.66, 1.51], [10.11, 6.17, 10.67], [4.79, 8.57, 7.22], [6.37, 11.16, 10.53], [1.73, 7.02, 9.83], [10.66, 6.46, 7.57], [7.47, 6.55, 5.6], [8.89, 3.75, 0.94], [6.53, 7.38, 9.46], [9.11, 8.63, 4.11], [0.0, 8.85, 1.19], [6.89, 10.76, 3.25], [4.78, 5.71, 7.45], [7.6, 8.65, 1.02], [2.26, 6.0, 4.73], [10.66, 5.9, 4.89]], "O": [[4.05, 8.8, 10.0], [2.33, 7.89, 7.31], [1.93, 1.95, 9.17], [9.09, 0.04, 5.66], [10.75, 3.77, 8.37], [2.49, 3.24, 3.72], [8.95, 8.76, 7.24], [1.94, 5.08, 7.7], [8.86, 0.27, 0.95], [3.68, 4.67, 1.72], [3.35, 1.92, 0.25], [4.1, 11.13, 8.57], [1.65, 10.99, 11.16], [8.04, 5.18, 8.4], [0.38, 3.43, 5.65], [7.37, 4.05, 3.45], [2.95, 2.42, 6.57], [9.33, 6.7, 2.11], [4.19, 5.7, 10.16], [9.73, 9.15, 10.02], [5.23, 8.03, 4.12], [1.36, 4.1, 10.74], [10.5, 1.94, 10.79], [3.96, 11.14, 5.56], [1.13, 0.24, 6.1], [6.21, 2.58, 5.67], [8.63, 3.57, 6.13], [0.26, 8.48, 5.51], [10.13, 0.77, 8.02], [4.39, 1.3, 3.34], [8.85, 1.55, 3.31], [2.44, 10.55, 3.08], [6.79, 4.32, 10.67], [0.81, 5.95, 2.18], [5.05, 2.93, 8.76], [10.89, 10.61, 3.34], [8.01, 2.03, 9.29], [10.96, 3.64, 2.53], [5.13, 5.24, 4.8], [6.71, 0.19, 7.44], [3.55, 7.5, 1.45], [4.98, 9.93, 1.29], [6.15, 6.23, 1.87], [0.61, 1.38, 1.69], [0.95, 10.04, 8.35]], "Y": [[7.33, 7.73, 3.13], [6.02, 9.76, 8.59], [9.02, 3.82, 9.9], [9.16, 0.28, 10.0], [11.17, 7.89, 3.32], [3.41, 4.44, 5.93], [4.05, 6.32, 3.16], [2.82, 10.04, 7.13], [2.4, 6.01, 0.47], [4.64, 10.2, 3.54], [5.44, 7.79, 0.27], [3.93, 10.87, 10.81], [0.85, 9.05, 10.17], [6.13, 2.12, 10.44], [8.26, 1.53, 6.99], [3.17, 3.84, 9.13], [6.6, 1.78, 3.54], [10.7, 10.24, 6.8], [8.78, 7.29, 8.84], [2.42, 1.14, 4.6], [0.74, 1.96, 7.41], [4.87, 1.34, 7.08]]}}, "density": {"method": "The volume that VASP's r²SCAN+rVV10 gave after the learned potential's quench.", "known_error": "It was 4% from the measured density (root mean square) in 45 oxide glasses and dense films.", "g_per_cm3": 7.07}, "thermal_conductivity": {"method": "Calculated by the harmonic theory of Allen and Feldman, in r²SCAN+rVV10 without spin, by our plane-wave PAW DFT code. That relaxed the cell's atoms again at its volume, to 0.003 eV/Å, and found its force constants by perturbation theory, at 500 eV and Γ. They were interpolated to 4×4×4 wavevectors, with the long-ranged forces of the Born charges. A mode's diffusivity sums its couplings to the others by the heat flux, and we gave that sum's delta function a Gaussian's standard deviation of 0.99 meV, which is four spacings of the lower half of the modes. The modes have Bose–Einstein statistics, and the structure is frozen at every temperature. Anharmonicity, the long free paths of sound waves, any electrons' heat and a film's interfaces are left out.", "known_error": "It usually reads low, and it failed its check on films. For about 55 bulk oxide glasses at room temperature, it gave a median 0.8 of the measured value, and 0.65 to 1.1 for eight in ten. About a quarter of those were measured as diffusivities, which we multiplied by our own heat capacities. For 19 oxide and nitride films the median was 0.8 too, but that range was 0.5 to 1.6, and it predicted the changes between one laboratory's films no better than assuming none. In–Zn and In–Ga–Zn oxides read 0.45 to 0.75, and no oxide of Hf or Zr could be checked. Other temperatures are nearly unchecked, and the cold values can be much lower still, as Si₃N₄'s was at 100 K.", "at_300_k_w_per_m_k": 0.798, "along_x_y_and_z_at_300_k_w_per_m_k": [0.781, 0.783, 0.831], "by_temperature_w_per_m_k": {"100 K": 0.428, "150 K": 0.572, "200 K": 0.675, "250 K": 0.747, "300 K": 0.798, "400 K": 0.86, "500 K": 0.894, "600 K": 0.914}}, "dielectric_response": {"method": "Perturbation theory in r²SCAN+rVV10 by our DFT code, on a shifted 2×2×2 mesh, with the ions' part from the harmonic modes at Γ. One soft mode can dominate that part in a cell.", "known_error": "These weren't themselves checked against measurements. In 356 oxide cells both constants were a median 2% above those of a method in VASP, whose static constant erred by about 25% against measured oxides. That one was 1.6 to 1.8 times too high for five of nine films with much La or Zr, and only 0.4 to 0.6 of the four highest measured constants, those of Nb₂O₅, SrTa₂O₆, LaLuO₃ and a bismuth borate.", "electronic_dielectric_constant": 4.74, "static_dielectric_constant": 20.9, "mean_born_charges_e": {"Hf": 4.47, "N": -3.08, "O": -2.56, "Y": 3.82}}, "notes_on_the_results": {"remarks": ["1 of the 6 melts showed Bragg peaks at first, and ended amorphous only when cooled again, faster."]}, "run_times": ["r²SCAN+rVV10 relaxation, perturbation theory with a field and Allen–Feldman sums in our DFT code (101 atoms): 944 s on 16 vCPUs (AMD EPYC)."]}